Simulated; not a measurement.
{"formula": "Ca2YNpO6", "space_group": "R3", "property": "magnetic ground state among collinear orders", "method": {"name": "r²SCAN", "program": "dft", "known_error": "On compounds of Ce, Yb and the actinides in our tests, it told rightly whether a magnet has a net moment or is an antiferromagnet in 29 of 41, and gave moments to 30 of 43 that have no magnetic order."}, "notes": ["The moments are spins alone, and a site's is that within a sphere whose radius is about 0.4 of its atom's shortest bond.", "A label such as O1 counts that element's sites, in the structure's order.", "The values with spin–orbit coupling rest on a further run, with no atom moved and the spins started along c. All the others leave it out. A small change in an actinide's spin doesn't show that the coupling matters little.", "A partly filled 5f shell has several states in r²SCAN, and a calculation can end in one that is up to 0.1 eV per atom above the lowest, with another gap and another ranking of the magnetic orders.", "The moments on neptunium are the spins alone, without the orbital moment, which opposes the spin and is usually as large or larger. The real moments on neptunium, and their order, may be quite different, or they may vanish.", "r²SCAN puts the filled 5f levels of neptunium too high and the empty ones too low, so the real gap may be much wider than r²SCAN's, as it was by 1.5 to 2 eV in our tests of three dioxides.", "With spin–orbit coupling a gap in r²SCAN is usually too narrow, so it needn't be nearer the real one than the gap without."], "caution": "Some of these results are doubtful; see the notes after them.", "values": {"magnetic_order": "ferromagnetic", "kind_of_order_is_decided_in_this_method": false, "net_moment_μB_per_formula_unit": 2.0, "magnetisation_T": 0.16, "site_moments_μB": {"Np": 1.83, "O1": -0.04, "O2": -0.03}, "with_spin_orbit": {"sizes_of_spin_moments_μB": {"Np": 1.69}, "net_spin_moment_μB_per_formula_unit": 1.88}, "without_it_on_the_same_k_points": {"sizes_of_spin_moments_μB": {"Np": 1.83}, "net_spin_moment_μB_per_formula_unit": 2.0}, "list_of_orders_from_another_structure_or_filling": [{"order": "parallel spins", "energy_meV_per_magnetic_atom": 0}, {"order": "spins opposed in half of the Np–Np pairs at 5.81 Å and half at 5.99 Å", "energy_meV_per_magnetic_atom": 0.4}, {"order": "spins opposed in all of the Np–Np pairs at 5.81 Å and half at 5.99 Å", "energy_meV_per_magnetic_atom": 0.5}, {"order": "spins opposed in none of the Np–Np pairs at 5.81 Å and all at 5.99 Å", "energy_meV_per_magnetic_atom": 0.5}]}, "structure": {"cell": {"a": 5.818, "c": 14.92}, "sites": [["Ca", "3a", 0, 0, 0], ["Ca", "3a", 0, 0, 0.4962], ["Y", "3a", 0, 0, 0.2189], ["Np", "3a", 0, 0, 0.7142], ["O", "9b", 0.0566, 0.3472, 0.7837], ["O", "9b", 0.0639, 0.6965, 0.2881]], "relaxed_in": "r²SCAN", "starting_structure": "a calculated one from the Alexandria database"}, "ground_state": {"method": "r²SCAN", "program": "dft", "energy_above_hull_meV_per_atom": 50}, "notes_on_the_results": {"notes": ["By their coarse meshes of k-points, the list's energies can be several meV off.", "The runs in the list of orders had another structure, spin state or filling of the orbitals than the ground state, so their energies don't measure the coupling of its spins.", "The lowest orders that were compared lie within 1 meV per magnetic atom of each other, so in this method the crystal would order only below about 10 K, if at all, unless other pairs of spins couple more strongly.", "The magnetic order is undecided, since the lowest states are too close to rank with confidence. One of them has opposed spins and no net moment, and the values are for another.", "This is the lowest state found from 12 collinear starts. The list's distances and energies, per Np, are from rougher runs with fewer k-points, on one structure close to the final one. With the two compared states relaxed and with the full k-points, the best other state lies 0.4 meV per Np higher. In the rougher runs, an opposed order at +0.5 meV per Np has a gap in r²SCAN that is 0.08 eV wider than parallel spins'. The list leaves out further states, from +0.6 up.", "Parallel spins gain 304 meV per Np on leaving the crystal's symmetry, under which the electrons share a degenerate level's orbitals equally. That comes from filling some of those orbitals rather than others, together with the distortion, and mostly from the filling if the atoms hardly move.", "Spin–orbit coupling, which the search of orders leaves out, splits an f shell's levels by itself, so the real crystal may gain nothing by distorting.", "A distortion to a lower symmetry strains the crystal by up to 0.4% and shifts atoms by up to 0.02 Å, which is averaged out in the structure that is given."]}}